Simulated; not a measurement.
{"formula": "SrSnF6", "space_group": "Fm-3m", "property": "band gap under pressure", "method": {"name": "r²SCAN, from cells of slightly less and more volume with the shape and atoms relaxed, at 0 K", "program": "dft", "known_error": "In our tests of r²SCAN on nine mostly stiff crystals without moments, the gap's dE/d ln V was on average 1.0 eV from the measured one and its dE/dP 7 meV per GPa, though a soft crystal's error per GPa can be many times that."}, "notes": ["The slopes leave out spin–orbit coupling, which can change them.", "The remaining notes are on the crystal's structure and ground state.", "The gap of a halide in r²SCAN is typically 25 to 35% too narrow, by our tests."], "caution": "The crystal's structure or ground state is in some doubt; see the notes after the results.", "structure": {"cell": {"a": 8.756}, "sites": [["Sr", "4a", 0, 0, 0], ["Sn", "4b", 0.5, 0.5, 0.5], ["F", "24e", 0.275, 0, 0]], "relaxed_in": "r²SCAN", "starting_structure": "a calculated one, made by putting other elements into a structure from the Materials Project or the Crystallography Open Database and relaxing it with the learned potential PET-OMat"}, "values": {"gap_slope_with_pressure_meV_per_GPa": 88.0, "gap_slope_with_log_volume_eV": -4.56, "least_direct_gap_slope_with_log_volume_eV": -4.56, "hydrostatic_bulk_modulus_GPa": 51.8}, "ground_state": {"method": "r²SCAN", "program": "dft", "energy_above_hull_meV_per_atom": 16, "band_gap_eV": 6.7, "band_gap_with_spin_orbit_eV": 6.7, "magnetic_order": "none"}, "notes_on_the_results": {"notes": ["With 2% less and more volume (steps of 0.02 in ln V), and the shape and atoms relaxed, the pressure changes by +1.09 and −0.98 GPa, which is a bulk modulus of 51.8 GPa.", "The r²SCAN gap changes by +92 meV when squeezed and by −90 meV when stretched, so dE/d ln V is −4.56 eV and dE/dP is 88.0 meV per GPa.", "The gap stays direct, so the least direct gap has nearly the same slope.", "The remaining notes are on the crystal's structure and ground state.", "The crystal lies 16 meV per atom above another structure of this formula, one from our own calculations in space group P4_2/m."]}, "run_times": {"this_property": ["r²SCAN relaxation in a fixed cell, 3 runs (8 atoms, 6×6×6 k-mesh): from 7 s (1 step) to 9 s (2 steps) on 4 vCPUs (AMD EPYC), summing to 25 s.", "r²SCAN single point with band energies, 3 runs (8 atoms, 4×4×4 k-mesh, bands at 22 k-points): 7 to 8 s each on 4 vCPUs (AMD EPYC), summing to 22 s.", "Together these used 3.1 vCPU-minutes."]}}